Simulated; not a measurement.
{"material": "amorphous SiO₂/largely crystalline HfO₂ with an oxide layer of 50% Hg and 50% Ta", "family": "dipole layers between amorphous silica and largely crystalline hafnia", "design": {"dopant": "Hg", "codopant": "Ta", "share": 50}, "added_cations_1e14_per_cm2": {"Hg": 3.63, "Ta": 3.63}, "method": "Learned potentials made this structure. NEP89 quenched the two films, and PET-MAD relaxed them, and then, with every mass set to 25 u, melted the middle of the stack at 5000 K, held it at 3200 K for 4.5 ps, cooled it to 1400 K in 9 ps and then to 100 K, and relaxed it. r²SCAN at 500 eV (PAW, Γ point, dipole correction) then relaxed it for up to 12 steps, towards 0.12 eV/Å. Atoms tagged 0 stayed where the potentials put them, and those tagged 2 moved as one body. The undoped stacks' and crystalline oxides' values were calculated beforehand in the DFT code, with the same PAW files. A threshold shift is the vacuum step of a blank, which is the same stack with a layer of HfO₂, less this stack's.", "check_against_measurements": "This method missed its check: for six elements, differences between mean shifts were 0.32 V off, where 0.25 was allowed and predicting no change gives 0.44. That supports a large change's direction, and not its size. The other quantities are unchecked. No measured shift was compared for Hg.", "limits": "There is no silicon channel, gate metal or fixed charge, and the layer was put at the interface by hand. The potentials have no explicit long-range electrostatics. PET-MAD's energies favour large dipoles more than r²SCAN's do, so it probably exaggerates differences between layers. The slab's free faces can set its gap. The melt's height is fixed by an assumed volume for each oxide, which the added thickness mostly repeats.", "note": "This is one small glass. Its step scatters from glass to glass by 0.6 to 1.2 V, depending on the layer, so only the mean of many is a prediction. A state's shares are as the DFT code divides it among the atoms, and another division would give other shares.", "zero_of_the_shifts": "The blank only adds HfO₂ to HfO₂, which should shift nothing, yet its vacuum step lies 0.26 ± 0.05 V from that of the stack with no layer, for an unknown cause. So the zero of these shifts is unsure by about that much, and those from the blank were mostly more negative than the measured ones.", "r2SCAN": {"vacuum_step_hafnia_less_silica_eV": -0.048, "slab_gap_eV": 1.882, "highest_filled_state_shares": {"O": 0.95, "Si": 0.0, "Hf": 0.05, "Hg": 0.0, "Ta": 0.0}, "lowest_empty_state_shares": {"O": 0.45, "Si": 0.03, "Hf": 0.02, "Hg": 0.5, "Ta": 0.0}, "threshold_shift_V": -1.097, "largest_force_left_eV_per_angstrom": 0.11, "dopants": {"Hg": {"effective_coordination_number": 3.36, "oxygen_bond_angstrom": 2.187, "share_of_its_oxygens_on_Si": 0.43, "share_of_its_oxygens_on_Hf": 0.64}, "Ta": {"effective_coordination_number": 4.8, "oxygen_bond_angstrom": 1.94, "share_of_its_oxygens_on_Si": 0.1, "share_of_its_oxygens_on_Hf": 0.86}}, "Si_O_Si_bridges": 44, "oxygens_on_one_Si": 8, "O_O_bonds": 0}, "structure_from_the_learned_potentials": {"cell_angstrom": [10.5, 10.5, 29.0], "elements": "O O O O O O O O O Si O O Si Si O Si Si Si O O O O O O O Si O O O O O Si O O O O O O O O O O Si Si Si O Si O O O Si O O O Si Si O O Si Si Si O Si O Si Si O O Si O Si Si O Hf O O Hf Hf Hf O O Hf Hf O O O O Hf O O O O Hf Hf Hf Hf Hf O O O O Hf Hf O O O Hf O Hf O O O Hf Hf O O Hf O O Hf O Hf O O O Hf Hf O O O O O O Hf O O O O O O O O O O O O O Hg Hg Hg O O Ta O Ta O O Hg O O O O Ta O O Ta", "tags": "0110111011010100010100100010011100100001110011011111110100010000010011112111221212211112112211111122211222221222112122222212122111112212221211111111111111111111111111", "positions_angstrom": [[2.528, 2.356, 7.622], [2.51, 8.413, 10.576], [9.404, 0.232, 10.401], [9.384, 2.866, 5.349], [3.56, 0.246, 14.218], [3.032, 2.28, 12.44], [0.654, 7.471, 12.49], [5.701, 1.542, 8.008], [4.417, 2.305, 10.214], [1.471, 7.447, 9.768], [9.777, 0.232, 5.619], [1.517, 6.019, 10.462], [1.121, 2.605, 8.396], [8.466, 1.519, 10.879], [4.651, 5.591, 5.08], [5.046, 5.304, 8.234], [5.757, 1.38, 6.395], [10.297, 9.798, 9.414], [10.267, 6.33, 7.435], [8.037, 1.234, 12.405], [6.161, 8.542, 7.737], [0.676, 4.146, 8.24], [3.059, 0.296, 10.928], [8.3, 8.687, 6.068], [2.06, 7.514, 8.22], [2.782, 2.344, 6.004], [1.348, 10.266, 9.081], [6.246, 7.569, 5.294], [6.214, 5.723, 7.202], [7.118, 7.272, 12.342], [0.02, 8.238, 9.892], [9.272, 4.363, 11.152], [2.756, 3.814, 5.316], [6.211, 10.37, 5.92], [7.109, 1.912, 10.063], [10.495, 1.789, 7.555], [9.468, 9.701, 8.074], [2.093, 6.323, 5.911], [4.251, 1.66, 5.782], [3.996, 9.406, 8.745], [1.684, 2.382, 9.97], [5.859, 8.663, 10.425], [6.706, 8.83, 6.24], [8.045, 3.649, 5.936], [2.777, 9.776, 9.719], [5.551, 1.71, 13.301], [3.29, 5.213, 5.898], [7.915, 4.532, 12.016], [9.457, 2.792, 10.771], [4.761, 6.699, 9.066], [3.963, 1.773, 13.702], [5.71, 4.072, 9.053], [6.357, 9.77, 12.754], [10.494, 4.847, 12.104], [1.117, 7.121, 6.949], [6.824, 0.696, 13.341], [1.428, 1.684, 5.355], [7.371, 4.934, 5.108], [9.78, 4.975, 8.201], [2.996, 1.933, 10.855], [6.162, 5.963, 5.597], [6.855, 2.518, 5.959], [9.676, 9.382, 6.503], [8.59, 4.231, 7.376], [10.389, 1.69, 5.923], [5.201, 8.283, 8.998], [3.717, 4.89, 7.428], [0.492, 8.458, 6.258], [5.956, 8.368, 12.037], [9.255, 5.194, 9.731], [5.757, 2.466, 9.333], [1.178, 5.959, 12.098], [3.416, 9.094, 23.92], [1.92, 1.721, 19.823], [8.69, 0.148, 18.126], [3.708, 2.723, 19.704], [1.667, 2.693, 23.49], [1.668, 7.942, 23.488], [8.702, 6.254, 19.712], [6.919, 6.653, 23.857], [3.327, 0.252, 20.18], [3.416, 5.278, 22.39], [5.167, 7.941, 23.489], [0.288, 6.575, 16.11], [5.214, 4.673, 17.837], [8.458, 2.71, 17.943], [1.186, 8.043, 18.661], [10.421, 0.028, 22.389], [6.213, 7.334, 18.362], [3.615, 5.259, 20.276], [10.415, 3.844, 23.914], [5.166, 9.408, 22.1], [10.474, 9.578, 18.758], [7.118, 9.095, 18.562], [5.259, 4.222, 19.798], [8.889, 7.105, 15.908], [3.927, 6.475, 14.067], [6.98, 5.246, 20.24], [10.418, 6.654, 23.856], [3.419, 1.404, 23.862], [1.668, 4.157, 22.098], [5.044, 1.086, 19.362], [1.604, 7.849, 16.575], [8.67, 9.412, 22.096], [1.67, 1.431, 21.908], [8.671, 6.683, 21.902], [8.667, 2.691, 23.483], [10.418, 9.095, 23.914], [8.471, 1.6, 19.695], [6.914, 3.842, 23.909], [5.164, 1.429, 21.902], [6.918, 1.402, 23.853], [8.113, 4.188, 16.663], [3.748, 3.462, 16.751], [5.167, 6.68, 21.905], [5.173, 7.637, 15.42], [5.166, 2.692, 23.483], [8.667, 4.16, 22.095], [8.673, 1.432, 21.9], [10.417, 5.277, 22.388], [1.67, 6.679, 21.905], [6.918, 0.026, 22.387], [10.27, 0.261, 20.337], [3.417, 3.845, 23.916], [7.019, 5.854, 15.876], [6.916, 5.277, 22.388], [3.417, 0.027, 22.394], [10.345, 5.464, 20.255], [6.928, 0.043, 20.103], [7.551, 3.576, 14.803], [7.815, 8.776, 16.665], [1.9, 3.151, 17.481], [1.67, 9.406, 22.096], [8.669, 7.944, 23.485], [0.046, 9.224, 16.71], [3.417, 6.652, 23.86], [10.418, 1.403, 23.86], [5.165, 4.159, 22.094], [8.707, 5.874, 17.706], [6.918, 9.093, 23.913], [3.898, 5.351, 15.822], [4.73, 1.925, 17.5], [10.034, 3.922, 16.334], [5.453, 5.289, 13.499], [8.872, 8.243, 19.328], [7.43, 0.521, 14.854], [10.447, 2.583, 19.362], [2.134, 6.502, 19.607], [4.537, 10.245, 16.054], [9.116, 7.724, 12.294], [10.064, 1.244, 16.003], [3.715, 2.752, 14.936], [0.097, 2.48, 17.386], [8.812, 6.144, 14.187], [8.905, 10.212, 15.829], [2.569, 7.99, 14.844], [1.242, 0.694, 18.204], [2.483, 9.086, 12.948], [4.547, 7.837, 12.614], [6.522, 2.531, 19.74], [2.456, 5.638, 12.984], [3.445, 7.342, 17.491], [5.095, 6.614, 16.955], [5.407, 10.03, 17.956], [9.26, 8.92, 14.578], [7.269, 5.087, 13.752]]}, "structure_after_r2SCAN": {"cell_angstrom": [10.5, 10.5, 29.0], "elements": "O O O O O O O O O Si O O Si Si O Si Si Si O O O O O O O Si O O O O O Si O O O O O O O O O O Si Si Si O Si O O O Si O O O Si Si O O Si Si Si O Si O Si Si O O Si O Si Si O Hf O O Hf Hf Hf O O Hf Hf O O O O Hf O O O O Hf Hf Hf Hf Hf O O O O Hf Hf O O O Hf O Hf O O O Hf Hf O O Hf O O Hf O Hf O O O Hf Hf O O O O O O Hf O O O O O O O O O O O O O Hg Hg Hg O O Ta O Ta O O Hg O O O O Ta O O Ta", "tags": "0110111011010100010100100010011100100001110011011111110100010000010011112111221212211112112211111122211222221222112122222212122111112212221211111111111111111111111111", "positions_angstrom": [[2.528, 2.356, 7.622], [2.478, 8.411, 10.58], [9.386, 0.231, 10.398], [9.384, 2.866, 5.349], [3.473, 0.237, 14.09], [2.951, 2.314, 12.382], [0.573, 7.454, 12.431], [5.701, 1.542, 8.008], [4.376, 2.326, 10.166], [1.448, 7.446, 9.761], [9.777, 0.232, 5.619], [1.473, 6.007, 10.428], [1.121, 2.605, 8.396], [8.432, 1.506, 10.881], [4.651, 5.591, 5.08], [5.046, 5.304, 8.234], [5.757, 1.38, 6.395], [10.285, 9.794, 9.42], [10.267, 6.33, 7.435], [7.992, 1.209, 12.401], [6.161, 8.542, 7.737], [0.676, 4.146, 8.24], [3.065, 0.304, 10.896], [8.3, 8.687, 6.068], [2.06, 7.514, 8.22], [2.782, 2.344, 6.004], [1.338, 10.254, 9.079], [6.246, 7.569, 5.294], [6.214, 5.723, 7.202], [7.021, 7.276, 12.412], [0.0, 8.234, 9.877], [9.204, 4.358, 11.125], [2.756, 3.814, 5.316], [6.211, 10.37, 5.92], [7.07, 1.891, 10.072], [10.495, 1.789, 7.555], [9.468, 9.701, 8.074], [2.093, 6.323, 5.911], [4.251, 1.66, 5.782], [3.987, 9.385, 8.748], [1.643, 2.364, 9.955], [5.873, 8.622, 10.411], [6.706, 8.83, 6.24], [8.045, 3.649, 5.936], [2.767, 9.763, 9.717], [5.46, 1.721, 13.189], [3.29, 5.213, 5.898], [7.835, 4.554, 11.945], [9.406, 2.787, 10.751], [4.748, 6.693, 9.055], [3.884, 1.771, 13.619], [5.72, 4.072, 9.041], [6.254, 9.789, 12.688], [10.428, 4.828, 12.071], [1.117, 7.121, 6.949], [6.724, 0.705, 13.287], [1.428, 1.684, 5.355], [7.371, 4.934, 5.108], [9.78, 4.975, 8.201], [2.97, 1.937, 10.818], [6.162, 5.963, 5.597], [6.855, 2.518, 5.959], [9.676, 9.382, 6.503], [8.59, 4.231, 7.376], [10.389, 1.69, 5.923], [5.197, 8.272, 8.994], [3.717, 4.89, 7.428], [0.492, 8.458, 6.258], [5.87, 8.362, 12.034], [9.226, 5.198, 9.711], [5.742, 2.468, 9.331], [1.1, 5.94, 12.056], [3.157, 9.062, 23.776], [1.7, 1.694, 19.692], [8.487, 0.077, 17.971], [3.486, 2.674, 19.483], [1.408, 2.661, 23.346], [1.409, 7.91, 23.344], [8.446, 6.22, 19.593], [6.66, 6.621, 23.713], [3.083, 0.222, 20.038], [3.157, 5.246, 22.246], [4.908, 7.909, 23.345], [0.218, 6.472, 16.093], [5.105, 4.587, 17.711], [8.228, 2.626, 17.811], [1.088, 8.086, 18.601], [10.162, -0.004, 22.245], [6.094, 7.252, 18.281], [3.377, 5.175, 20.122], [10.156, 3.812, 23.77], [4.907, 9.376, 21.957], [10.281, 9.533, 18.638], [6.949, 9.042, 18.421], [5.047, 4.145, 19.696], [8.818, 7.031, 15.861], [3.839, 6.468, 14.002], [6.743, 5.185, 20.112], [10.159, 6.622, 23.712], [3.16, 1.372, 23.719], [1.409, 4.125, 21.954], [4.824, 1.006, 19.23], [1.488, 7.789, 16.536], [8.411, 9.38, 21.953], [1.41, 1.399, 21.764], [8.412, 6.651, 21.758], [8.408, 2.659, 23.339], [10.159, 9.063, 23.77], [8.253, 1.53, 19.56], [6.656, 3.81, 23.766], [4.905, 1.397, 21.758], [6.66, 1.37, 23.71], [7.863, 4.114, 16.564], [3.585, 3.411, 16.67], [4.908, 6.648, 21.761], [5.028, 7.629, 15.369], [4.907, 2.66, 23.34], [8.408, 4.128, 21.951], [8.414, 1.4, 21.757], [10.158, 5.245, 22.244], [1.411, 6.647, 21.761], [6.659, -0.006, 22.244], [9.995, 0.234, 20.189], [3.158, 3.813, 23.772], [6.867, 5.843, 15.721], [6.657, 5.245, 22.244], [3.158, -0.005, 22.25], [10.091, 5.43, 20.107], [6.712, -0.021, 19.96], [7.349, 3.551, 14.67], [7.653, 8.687, 16.527], [1.693, 3.117, 17.289], [1.411, 9.374, 21.952], [8.41, 7.912, 23.341], [-0.162, 9.079, 16.611], [3.158, 6.62, 23.716], [10.159, 1.371, 23.716], [4.906, 4.126, 21.95], [8.51, 5.793, 17.583], [6.659, 9.061, 23.77], [3.792, 5.301, 15.71], [4.544, 1.83, 17.347], [9.766, 3.849, 16.184], [5.329, 5.301, 13.356], [8.699, 8.189, 19.193], [7.243, 0.505, 14.819], [10.239, 2.55, 19.202], [1.891, 6.431, 19.491], [4.389, 10.201, 15.931], [9.029, 7.68, 12.304], [9.917, 1.149, 15.884], [3.628, 2.729, 14.857], [-0.098, 2.434, 17.241], [8.75, 6.094, 14.137], [8.739, 10.146, 15.715], [2.434, 7.98, 14.794], [1.02, 0.66, 18.074], [2.345, 9.102, 12.934], [4.439, 7.865, 12.569], [6.284, 2.457, 19.614], [2.374, 5.616, 12.933], [3.321, 7.243, 17.431], [4.966, 6.548, 16.872], [5.216, 9.946, 17.838], [9.124, 8.904, 14.434], [7.137, 5.112, 13.682]]}, "run_times": ["melt and quench of 2 cells with the learned potential PET-MAD, 64 runs (166 atoms): 2,967 to 5,848 s each on 4 vCPUs (AMD EPYC, Intel Xeon).", "r²SCAN relaxation, 120 runs (166 atoms): 178 to 1,209 s each on 16 vCPUs (AMD EPYC, Intel Xeon).", "HSE06 single point, 3 runs (166 atoms): 631 to 930 s each on 16 vCPUs (AMD EPYC, Intel Xeon)."]}